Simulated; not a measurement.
{"material": "amorphous Hf₁O₁.₂₂N₀.₅₂ on GaN", "family": "amorphous insulators on GaN and silicon carbide", "design": {"channel": "GaN", "host": "Hf", "guest": null, "share": 0.4, "nitrogen": 0.3}, "what": "one cell of amorphous Hf₁O₁.₂₂N₀.₅₂", "formula": "Hf38N20O46", "method": "Quenched from the melt with the learned potential PET-MAD, which also gave the vibrations, and relaxed with its cell in r²SCAN (our DFT code). The gap with vibrations is from one snapshot, so its difference from the gap at rest is noisy. A gap is at Γ. It passes over one filled level for every 20 anions, and up to as many empty ones that are spread over fewer than ten atoms. The optical permittivity is from r²SCAN in VASP.", "check_against_measurements": {"summary": "Barriers for holes were compared with 18 photoemission values from three groups, mostly of simple oxides on GaN. A change of insulator within one group's values was 0.63 eV off, against 1.03 eV for predicting no change, but among the metal oxides alone it was hardly better than predicting no change. Barriers for electrons failed the same check (1.6 eV off, no better than no change), and oxynitrides, the interface's own dipole and the other properties are unchecked.", "properties": {"barrier for holes": {"bar": "missed, with an error in a change of 0.63 eV, where 0.5 was allowed and predicting no change gives 1.03", "least_change_taken_as_resolved": "0.65 eV"}}, "failed": {"barrier for electrons": "an error in a change of 1.63 eV, against a bar of 0.50 and 1.60 for predicting no change"}}, "caveats": ["The hybrid's gaps of these glasses can miss those of real films by about 2 eV either way. Silica's is 9.9 eV against a measured 8.9 (Afanas'ev and Stesmans, 2000), and MgO's barriers on GaN are 2.3 eV for holes and 0.1 for electrons, against a measured 1.2 and 2.8 (Supardan and colleagues, 2019)."], "caution": "Some of these results are doubtful; see the notes after them.", "quench_ps": 14.1, "partly_crystallised": false, "density_g_cm3": 9.31, "optical_permittivity_zz": 4.863, "gap_ev": {"r2scan": 3.367, "hse06": 4.22, "dielectric_dependent_pbe0": 4.603, "dielectric_dependent_pbe0_with_vibrations": 4.533}, "cations": {"Hf": {"anions_around": 6.105, "median_bond_angstrom": 2.127}}, "largest_force_left_ev_angstrom": 0.025, "structure_from_learned_potential": {"lattice_angstrom": [[11.151, 0.0, 0.0], [0.0, 11.151, 0.0], [0.0, 0.0, 11.151]], "sites_fractional": [["N", 0.5686, 0.9559, 0.9832], ["Hf", 0.4622, 0.9978, 0.3818], ["Hf", 0.6483, 0.0005, 0.147], ["O", 0.7058, 0.6104, 0.9051], ["Hf", 0.6235, 0.7659, 0.9654], ["O", 0.1296, 0.4743, 0.0101], ["O", 0.9146, 0.6901, 0.6072], ["Hf", 0.5589, 0.3875, 0.7207], ["O", 0.2174, 0.0084, 0.9925], ["O", 0.9148, 0.773, 0.3362], ["Hf", 0.7369, 0.8586, 0.3772], ["O", 0.8277, 0.9445, 0.515], ["N", 0.8166, 0.099, 0.8769], ["O", 0.4208, 0.4745, 0.0662], ["Hf", 0.8515, 0.5694, 0.0117], ["Hf", 0.3164, 0.6798, 0.7713], ["O", 0.9358, 0.5974, 0.8406], ["O", 0.603, 0.9197, 0.5035], ["Hf", 0.1339, 0.8999, 0.8269], ["O", 0.7178, 0.679, 0.3722], ["O", 0.4159, 0.2727, 0.6962], ["Hf", 0.9037, 0.1312, 0.3105], ["N", 0.8031, 0.9785, 0.2525], ["O", 0.6632, 0.271, 0.6164], ["N", 0.7776, 0.8406, 0.0455], ["O", 0.1477, 0.0843, 0.7747], ["O", 0.7331, 0.4757, 0.6781], ["O", 0.5156, 0.101, 0.2312], ["O", 0.6446, 0.6886, 0.6186], ["O", 0.2904, 0.2616, 0.0705], ["Hf", 0.9316, 0.8567, 0.1548], ["Hf", 0.3816, 0.2287, 0.2213], ["Hf", 0.6157, 0.5755, 0.4817], ["O", 0.0176, 0.5118, 0.3274], ["O", 0.3568, 0.8739, 0.1184], ["N", 0.2554, 0.3583, 0.293], ["O", 0.6032, 0.2958, 0.8626], ["Hf", 0.104, 0.672, 0.2828], ["N", 0.2883, 0.0847, 0.2991], ["Hf", 0.6215, 0.121, 0.893], ["O", 0.4008, 0.7517, 0.615], ["O", 0.044, 0.2062, 0.4046], ["N", 0.2291, 0.5042, 0.5073], ["N", 0.5091, 0.3552, 0.278], ["O", 0.7261, 0.8139, 0.7891], ["Hf", 0.1121, 0.3789, 0.4209], ["Hf", 0.2206, 0.1819, 0.92], ["O", 0.1989, 0.323, 0.8126], ["Hf", 0.3751, 0.4724, 0.3912], ["Hf", 0.8478, 0.9184, 0.8862], ["Hf", 0.1989, 0.1129, 0.459], ["O", 0.3448, 0.8402, 0.3715], ["Hf", 0.2629, 0.8463, 0.5385], ["Hf", 0.2573, 0.452, 0.1219], ["N", 0.5819, 0.0327, 0.7163], ["Hf", 0.8511, 0.5869, 0.2913], ["O", 0.417, 0.5114, 0.749], ["O", 0.7405, 0.4518, 0.4316], ["Hf", 0.701, 0.0839, 0.5632], ["Hf", 0.4401, 0.7597, 0.2361], ["N", 0.1716, 0.5418, 0.7468], ["N", 0.5726, 0.8762, 0.2752], ["N", 0.1515, 0.7788, 0.6776], ["N", 0.9469, 0.6554, 0.1482], ["Hf", 0.4088, 0.091, 0.6954], ["Hf", 0.5572, 0.8355, 0.6864], ["O", 0.005, 0.8875, 0.9714], ["O", 0.0315, 0.0227, 0.2041], ["Hf", 0.7899, 0.638, 0.737], ["O", 0.5385, 0.1418, 0.4719], ["O", 0.1237, 0.8173, 0.188], ["Hf", 0.9689, 0.1385, 0.7702], ["Hf", 0.2021, 0.9737, 0.1704], ["Hf", 0.6138, 0.3003, 0.4225], ["Hf", 0.3894, 0.9175, 0.9376], ["Hf", 0.841, 0.3367, 0.5888], ["Hf", 0.0895, 0.6037, 0.5975], ["N", 0.8878, 0.4037, 0.9717], ["N", 0.4946, 0.6006, 0.3311], ["N", 0.5002, 0.4331, 0.5225], ["O", 0.9041, 0.251, 0.1891], ["Hf", 0.5561, 0.5076, 0.1754], ["O", 0.7386, 0.5207, 0.1609], ["N", 0.4803, 0.7701, 0.8428], ["Hf", 0.2822, 0.4046, 0.67], ["N", 0.3409, 0.0183, 0.537], ["N", 0.7729, 0.2041, 0.4208], ["O", 0.9506, 0.3219, 0.7402], ["O", 0.2624, 0.6022, 0.2325], ["Hf", 0.9788, 0.8613, 0.5773], ["O", 0.2134, 0.2697, 0.5492], ["O", 0.2482, 0.7752, 0.9083], ["O", 0.9864, 0.4454, 0.5472], ["O", 0.8643, 0.1542, 0.6247], ["Hf", 0.8659, 0.2366, 0.0203], ["O", 0.0353, 0.202, 0.946], ["O", 0.1058, 0.9641, 0.4955], ["Hf", 0.0459, 0.4361, 0.8577], ["O", 0.323, 0.9377, 0.7618], ["O", 0.4017, 0.1128, 0.8858], ["O", 0.6924, 0.1621, 0.0633], ["O", 0.5409, 0.6818, 0.1014], ["O", 0.1259, 0.7287, 0.4544], ["N", 0.9644, 0.9394, 0.7385]]}, "structure_after_r2scan": {"lattice_angstrom": [[10.983, -0.055, 0.104], [-0.055, 11.141, -0.146], [0.104, -0.146, 11.371]], "sites_fractional": [["N", 0.569, 0.9551, 0.9813], ["Hf", 0.463, 0.9987, 0.3775], ["Hf", 0.6475, 0.9983, 0.1447], ["O", 0.705, 0.6076, 0.9078], ["Hf", 0.6179, 0.7593, 0.9676], ["O", 0.1342, 0.468, 0.0062], ["O", 0.9143, 0.6873, 0.6125], ["Hf", 0.5612, 0.3876, 0.7225], ["O", 0.2181, 0.0105, 0.9878], ["O", 0.9135, 0.7742, 0.334], ["Hf", 0.7357, 0.8603, 0.3735], ["O", 0.8272, 0.939, 0.5157], ["N", 0.8174, 0.0969, 0.8823], ["O", 0.4222, 0.4528, 0.0797], ["Hf", 0.8537, 0.5713, 0.0112], ["Hf", 0.3136, 0.6802, 0.7685], ["O", 0.9374, 0.5965, 0.8434], ["O", 0.601, 0.9195, 0.4968], ["Hf", 0.1337, 0.8993, 0.826], ["O", 0.7108, 0.6821, 0.3647], ["O", 0.4178, 0.271, 0.6926], ["Hf", 0.9042, 0.1386, 0.3057], ["N", 0.8019, 0.9825, 0.2533], ["O", 0.6611, 0.2703, 0.6153], ["N", 0.7731, 0.841, 0.0484], ["O", 0.1505, 0.0834, 0.7771], ["O", 0.7379, 0.4717, 0.6817], ["O", 0.5155, 0.1008, 0.2292], ["O", 0.6503, 0.6873, 0.6208], ["O", 0.2819, 0.2515, 0.0763], ["Hf", 0.9302, 0.8599, 0.1512], ["Hf", 0.381, 0.2309, 0.2204], ["Hf", 0.6143, 0.5817, 0.4802], ["O", 0.0184, 0.5176, 0.3295], ["O", 0.3549, 0.8752, 0.1157], ["N", 0.254, 0.3631, 0.2906], ["O", 0.6035, 0.2968, 0.8601], ["Hf", 0.1, 0.6831, 0.2851], ["N", 0.2888, 0.0858, 0.3008], ["Hf", 0.6174, 0.1241, 0.8966], ["O", 0.405, 0.7518, 0.615], ["O", 0.05, 0.2042, 0.3974], ["N", 0.2282, 0.5042, 0.5073], ["N", 0.5129, 0.3521, 0.286], ["O", 0.7254, 0.8091, 0.7951], ["Hf", 0.1094, 0.3808, 0.4184], ["Hf", 0.2222, 0.1859, 0.9199], ["O", 0.206, 0.3223, 0.8107], ["Hf", 0.3786, 0.4677, 0.396], ["Hf", 0.845, 0.9167, 0.8887], ["Hf", 0.2, 0.1123, 0.4612], ["O", 0.344, 0.8368, 0.3732], ["Hf", 0.2671, 0.847, 0.5397], ["Hf", 0.2519, 0.4538, 0.127], ["N", 0.5857, 0.0308, 0.7145], ["Hf", 0.849, 0.5864, 0.29], ["O", 0.4182, 0.5121, 0.7474], ["O", 0.7389, 0.4623, 0.4224], ["Hf", 0.6995, 0.0807, 0.5619], ["Hf", 0.432, 0.7566, 0.2323], ["N", 0.1693, 0.5387, 0.7425], ["N", 0.57, 0.8752, 0.2688], ["N", 0.1553, 0.7752, 0.6785], ["N", 0.9492, 0.6573, 0.1488], ["Hf", 0.4099, 0.0896, 0.6955], ["Hf", 0.5595, 0.8329, 0.6907], ["O", 0.0035, 0.8852, 0.9701], ["O", 0.0284, 0.0337, 0.1887], ["Hf", 0.7912, 0.6344, 0.741], ["O", 0.548, 0.14, 0.4639], ["O", 0.122, 0.8297, 0.1962], ["Hf", 0.9682, 0.1357, 0.773], ["Hf", 0.2018, 0.9831, 0.1642], ["Hf", 0.6201, 0.3036, 0.4263], ["Hf", 0.3883, 0.9179, 0.9368], ["Hf", 0.8448, 0.328, 0.5955], ["Hf", 0.0889, 0.6026, 0.5979], ["N", 0.8865, 0.4038, 0.9707], ["N", 0.4877, 0.6, 0.3307], ["N", 0.5034, 0.4356, 0.5245], ["O", 0.8963, 0.2601, 0.1912], ["Hf", 0.5576, 0.5022, 0.1814], ["O", 0.7405, 0.5192, 0.1592], ["N", 0.48, 0.7688, 0.8427], ["Hf", 0.2841, 0.4036, 0.6667], ["N", 0.3433, 0.0199, 0.5368], ["N", 0.7874, 0.2135, 0.4326], ["O", 0.9587, 0.3175, 0.7388], ["O", 0.2572, 0.6146, 0.219], ["Hf", 0.9769, 0.8593, 0.5789], ["O", 0.2147, 0.2727, 0.5442], ["O", 0.2452, 0.7752, 0.9053], ["O", 0.9829, 0.4425, 0.5455], ["O", 0.8601, 0.1465, 0.6342], ["Hf", 0.8649, 0.2391, 0.0234], ["O", 0.0352, 0.2086, 0.9436], ["O", 0.1065, 0.9649, 0.5042], ["Hf", 0.05, 0.4331, 0.8571], ["O", 0.3273, 0.9363, 0.761], ["O", 0.4067, 0.1148, 0.8839], ["O", 0.6858, 0.1662, 0.062], ["O", 0.5351, 0.6717, 0.1006], ["O", 0.1204, 0.7321, 0.4591], ["N", 0.9638, 0.9353, 0.7418]]}, "notes_on_the_results": {"known_limit": "Against 12 measured cases on GaN and SiC, ten of this method's conduction edges were within about 0.8 eV, as often high as low. MgO's was about 3 eV too low, and that of an oxide of Al and Ti 1.5 eV too high. So a change in the barrier for electrons between insulators was no better than predicting none. "}, "run_times": ["r²SCAN and HSE06 on the channel's crystal in our DFT code (4 atoms): 11 s on 16 vCPUs (Intel Xeon).", "melt, quench and vibrations of the glass with PET-MAD, 6 runs (104 atoms): 945 to 2,884 s each on 4 vCPUs (AMD EPYC, Intel Xeon).", "r²SCAN relaxation of the glass in our DFT code, 6 runs (104 atoms): 218 to 362 s each on 16 vCPUs (AMD EPYC, Intel Xeon).", "levels of the glass in our DFT code, once with HSE06 and twice with dielectric-dependent PBE0, 6 runs (104 atoms): 527 to 971 s each on 16 vCPUs (AMD EPYC, Intel Xeon).", "melt and quench of the insulator on the channel with PET-MAD, 10 runs (285 atoms): 756 to 2,100 s each on 16 vCPUs (AMD EPYC, Intel Xeon).", "r²SCAN relaxation of the stack in our DFT code, 10 runs (375 atoms): 430 to 848 s each on 16 vCPUs (AMD EPYC, Intel Xeon)."]}